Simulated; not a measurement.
{"formula": "TiGeTe4", "space_group": "Cmc2_1", "property": "piezoelectric response", "method": {"name": "r²SCAN+rVV10, from the Berry phases and stresses of strained cells, the Born charges and the vibrations at Γ, at 0 K, with the response to a field in r²SCAN", "program": "dft", "known_error": "In our tests of r²SCAN on three crystals like wurtzite, d₃₃ was 2 to 20% from the measured one, and a soft crystal's coefficients, or those whose electrons' and atoms' parts largely cancel, can be much further off."}, "notes": ["The coefficients are the independent ones of one domain, in Voigt's notation, with x along a and y in the plane of a and b. e is for a held strain, and d for a free crystal. Both change sign in the inverted crystal.", "The values leave out spin–orbit coupling."], "caution": "The crystal's structure or ground state is in some doubt; see the notes after the results.", "structure": {"cell": {"a": 3.906, "b": 16.006, "c": 10.859}, "sites": [["Ti", "4a", 0, 0.1544, 0], ["Ge", "4a", 0, 0.2696, 0.1838], ["Te", "4a", 0, 0.1206, 0.7272], ["Te", "4a", 0, 0.2254, 0.4241], ["Te", "4a", 0, 0.3952, 0.6853], ["Te", "4a", 0, 0.4754, 0.4659]], "relaxed_in": "r²SCAN+rVV10", "starting_structure": "a calculated one, made by putting other elements into a structure from the Materials Project or the Crystallography Open Database and relaxing it with the learned potential PET-OMat"}, "values": {"largest_longitudinal_e_C_per_m2": 0.34, "largest_longitudinal_d_pC_per_N": 8.5, "largest_shear_d_pC_per_N": 13.4, "size_of_hydrostatic_d_pC_per_N": 7.2, "largest_longitudinal_g_mV_m_per_N": 58.7, "largest_thickness_coupling_k2_percent": 1.7, "largest_shear_thickness_coupling_k2_percent": 3.0, "largest_clamped_film_e31f_C_per_m2": 0.24, "largest_harvesting_figure_GPa": 0.46, "e_C_per_m2": {"e15": 0.2, "e24": 0.27, "e31": -0.04, "e32": 0.24, "e33": 0.17}, "d_pC_per_N": {"d15": 8.3, "d24": 13.4, "d31": -1.9, "d32": 8.2, "d33": 0.9}, "elastic_constants_GPa": {"C11": 93.0, "C12": 14.5, "C13": 15.7, "C22": 30.6, "C23": 15.1, "C33": 80.7, "C44": 19.9, "C55": 24.2, "C66": 13.8}}, "ground_state": {"method": "r²SCAN+rVV10", "program": "dft", "energy_above_hull_meV_per_atom": 8, "magnetic_order": "none"}, "notes_on_the_results": {"notes": ["The longitudinal e is largest in size along (x, y, z) = (0.00, 0.76, 0.65), at +0.34 C/m². Of that, −0.01 comes from the electrons with the atoms held, and +0.35 from the atoms' shifts.", "A plate's most nearly longitudinal thickness vibration has a coupling k² of up to 1.7%, with the plate's normal along (x, y, z) = (0.00, 0.92, 0.39). Along it, the static permittivity with the cell held is 14.5, and the stiffness against stretching is 38 GPa. A shear thickness vibration's k² is up to 3.0%, with the normal along b. Its motion is along (x, y, z) = (0.00, 0.00, 1.00), with an e of 0.27 C/m² in size and a stiffness at zero field of 19.9 GPa. The static permittivity along that normal is 12.9.", "In a film that its substrate holds in the plane, the transverse coefficient e₃₁,f, which is the charge on its faces for a stretch in the plane, is up to 0.24 C/m² in size, with the film's normal along (x, y, z) = (0.00, 0.91, 0.41). With that normal, e₃₁,f is −0.24 C/m² for a stretch along (x, y, z) = (0.00, −0.41, 0.91), against −0.11 for one across that. Of the −0.24, −0.23 comes from the electrons with the atoms held, and −0.01 from the atoms' shifts. The harvesting figure e₃₁,f²/ε is up to 0.46 GPa, with the normal along (x, y, z) = (0.00, 0.92, 0.39), where the film's relative permittivity is 14.7.", "In size, the largest longitudinal d is 8.5 pC/N, along (x, y, z) = (0.00, 0.81, 0.59). The largest voltage coefficient g of a plate with electrodes on its faces, which is d over the free crystal's permittivity, both along its normal, is 58.7 mV m/N, along (x, y, z) = (0.00, 0.86, 0.51). The largest shear coefficient of any cut is 13.4 pC/N in size, with the field along b, and the shear in a plane that contains the field. The hydrostatic coefficient, which is the polarisation that an equal pressure on all sides gives, is 7.2 pC/N in size. For a field along the polar axis, in whichever sense gives the larger result, the least of the three principal strain coefficients is −1.9 pC/N.", "The remaining notes are on the crystal's structure and ground state.", "In r²SCAN+rVV10, a gap as narrow as this crystal's is often half the real one, or less."]}, "run_times": {"this_property": ["r²SCAN+rVV10 finite-difference Γ-point phonons with their ground state (12 atoms, 120 k-points): 4.7 min on 16 vCPUs (Intel Xeon).", "r²SCAN DFPT permittivity and Born charges with their ground state (12 atoms, 120 k-points, 675-point k-mesh for the density and further k-points of its own for the field's response): 7.5 min on 16 vCPUs (Intel Xeon).", "r²SCAN+rVV10 single point with Berry-phase polarisation, 7 runs (12 atoms, 720 k-points): 66 s to 2.1 min each on 16 vCPUs (Intel Xeon), summing to 12 min.", "Together these used 6.3 vCPU-hours."]}}